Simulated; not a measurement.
{"formula": "Sc3Ru3SiP2", "space_group": "P-62m", "property": "Mössbauer parameters", "of": {"nucleus": "99Ru"}, "method": {"name": "r²SCAN", "program": "dft", "known_error": "In our tests its isomer shifts missed 11 measured ones by 0.06 mm/s on average, of a range of 1.9."}, "notes": ["The parameters are for atoms at rest. Velocities are for the γ ray of 89.4 keV. The coupling is eQVzz, for the excited level's tabulated quadrupole moment Q of +231 mb (Stone, IAEA, INDC(NDS)-0833, 2021).", "The isomer shift is against Ru metal, from the density at the nucleus by a straight line that is fitted to the measured shifts of 11 sites. Four of those are complex ions, which we calculated in salts of our own choice. We haven't compared this nucleus's calculated couplings with measured ones."], "structure": {"cell": {"a": 6.605, "c": 3.589}, "sites": [["Sc", "3f", 0.4115, 0, 0], ["Ru", "3g", 0.752, 0, 0.5], ["Si", "1a", 0, 0, 0], ["P", "2d", "1/3", "2/3", 0.5]], "relaxed_in": "r²SCAN", "starting_structure": "a calculated one, made by putting other elements into a structure from the Materials Project or the Crystallography Open Database and relaxing it with the learned potential PET-OMat"}, "values": {"sites": {"Ru": {"isomer_shift_mm_per_s": -0.34, "quadrupole_coupling_mm_per_s": 0.25, "Vzz_1e21_V_per_m2": 3.26, "asymmetry": 0.19, "Vzz_axis": "along c"}}}, "ground_state": {"method": "r²SCAN", "program": "dft", "energy_above_hull_meV_per_atom": 0, "magnetic_order": "none"}, "notes_on_the_results": {"notes": ["By Löwdin's projections, Ru's d orbitals hold 7.52 electrons, and dxy + dx²−y² − (dxz + dyz)/2 − dz² is −0.19, with z along the axis of Vzz. These counts move charge from anions to cations, so they compare only between sites with like neighbours, and to about 0.03 electron. A positive imbalance makes Vzz more positive, but uneven p orbitals, which aren't counted, often outweigh it."]}, "run_times": {"this_property": ["r²SCAN single point with electric field gradients (9 atoms, 3,381 k-points): 15 s on 16 vCPUs (AMD EPYC).", "r²SCAN single point with electric field gradients (9 atoms, 1,800 k-points): 30 s on 4 vCPUs (AMD EPYC).", "r²SCAN single point (9 atoms, 896 k-points): 26 s on 4 vCPUs (AMD EPYC).", "Together these used 7.7 vCPU-minutes."]}}